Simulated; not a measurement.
{"material": "amorphous Zr₂Al₂O₇", "defect": "As in place of Al", "method": "These results are calculated by density functional theory, in the hybrid HSE06 unless a key names another functional. The film is modelled by 6 periodic cells, with no surface, which were chosen from 8 for a low energy and a wide gap. First the learned potential PET-MAD-S 1.6 quenched them from the melt at about 60 K/ps, with springs to keep hot anions from pairing. r²SCAN then aged each by keeping whichever of over 100 local disturbances lowered it, and r²SCAN+rVV10 relaxed it to zero stress. Plain r²SCAN then relaxed its atoms once more. Each site is a random Al atom of a cell. The film only relaxes about the defect, and isn't melted or annealed with it, so an impurity that was there during growth may be bonded otherwise. Our plane-wave PAW DFT code relaxed each charge at fixed volume and spin, first in r²SCAN (500 eV) from distorted starts and from the neighbouring charges' structures, and then in HSE06 (450 eV) from the best of those, at Γ. Spin–orbit coupling and zero-point motion are left out. Charged cells have Kumagai and Oba's correction, and vertical levels that of Gake et al., both in our own code, with the film's dielectric constants from perturbation theory in r²SCAN, at Γ in one to three of its cells.", "known_error": "In our tests, mostly on vacancies, H and main-group guests in oxides and nitrides, a site's thermodynamic level in HSE06 moved by 0.05 eV in VASP at the same structures (root mean square), by 0.2 in a cell four times as large, and by 0.2 with 60% more starts, which moved a mean of six sites by 0.1. Most hardly moved, and a few by 1 eV or more. Those starts moved HSE06's vertical levels by 0.4 eV, and formation energies in both HSE06 and r²SCAN by 0.2, apart from two sites in Si₃N₄. Where we compared them, HSE06's gaps of such cells lay from about 1.5 eV under measured ones (SiO₂ and AlN) to about 1 over (Nb₂O₅), so whether a level near an edge is in a real film's gap isn't settled.", "check_against_measurements": "In HSE06, eleven vertical levels in amorphous oxides were 0.9 eV from measured absorption, photoemission and detrapping energies (root mean square), which misses our bar of 0.6, though an absorption also has the attraction that these leave out. The error in a change was 1.2 eV, against 2.1 for predicting none. HSE06's thermodynamic levels in two silicate glasses failed against redox potentials in melts: under 80% of pairs were in order, and changes were worse than predicting none. A melt compensates each charge and these cells don't, and the errors follow the defect's charge, by about 1 eV for each unit.", "definitions": "A level is the Fermi level at which two relaxed charges are equal in energy, whatever barrier lies between them. A vertical level keeps the atoms of its first charge, and has no attraction between electron and hole. Each method's edges are its own highest filled and lowest empty levels of the same cell with nothing added. They can be tail states, and they and the film's own traps can lie on the miscoordinated atoms that a fast quench leaves. U is the level at which a charge gains an electron less that at which it loses one. It is given only at sites where every carrier is on or beside the defect, and the spin on the As changes in both steps with no bond between anions made or broken, so its mean needn't be the difference of the mean levels. A carrier counts as spread if under about half of it lies in a sphere of 15 atoms' volume. So small a cell can't hold a shallow, hydrogen-like state. A state with no unpaired electron is spin-restricted. Each method has its own state of each charge, which is the lowest that it found, except that one with a spread carrier has to be 0.7 eV lower to count, and one with a carrier trapped elsewhere 0.5 eV. Charges that weren't tried can be lower, as the film itself can trap further carriers. A bond is any contact within 0.45 Å of the covalent radii's sum that no third atom bridges at over 80°. Formation energies have the Fermi level at the method's own valence edge, and exchange atoms with black As and fcc Al. They leave out what the glass itself gained, where undoing the defect shows a gain. If the As held all the change, its formal valence would be the charge plus 3. An atom's spin or share is that in its Voronoi cell.", "charges_tried": ["+2", "+1", "0", "−1"], "site": "3 of 6", "place_angstrom": [6.4, 0.67, 9.99], "bonds_of_the_Al_that_was_there_in_r2scan": "O at 1.74, O at 1.76, O at 1.77, O at 1.81 Å", "the_host_cells_atoms_by_number_of_bonds_in_r2scan": {"Al": {"4": 6, "5": 11, "6": 3}, "O": {"2": 1, "3": 41, "4": 27, "5": 1}, "Zr": {"6": 5, "7": 9, "8": 6}}, "structure_before_relaxing_made_from_the_r2scan_host": {"lattice_angstrom": [[10.714, -0.112, -0.117], [-0.111, 10.955, 0.181], [-0.117, 0.184, 10.579]], "positions_angstrom": {"Al1": [8.22, 5.97, 4.53], "Al2": [-0.12, 9.54, 8.45], "Al3": [1.67, 11.92, 8.99], "Al4": [3.03, 5.37, 9.95], "Al5": [2.36, 6.04, 5.57], "Al6": [3.88, 1.42, 3.73], "Al7": [2.24, 8.37, 7.06], "Al8": [3.09, 9.42, 4.25], "Al9": [5.32, 5.04, 1.35], "Al10": [0.44, 10.5, 5.94], "Al11": [8.19, 6.18, 1.5], "Al12": [6.21, 10.92, 4.42], "Al13": [10.07, 7.25, 6.2], "Al14": [9.05, 4.87, 7.51], "Al15": [2.43, 8.72, 9.98], "Al16": [0.48, 9.7, 2.77], "Al17": [9.58, 0.92, 4.0], "Al18": [8.04, 8.99, 10.18], "Al19": [10.27, 1.46, 7.39], "O20": [3.46, 7.43, 6.14], "O21": [1.35, 4.75, 6.34], "O22": [5.18, 2.95, 7.46], "O23": [4.55, 4.38, 10.53], "O24": [7.58, 3.0, 1.59], "O25": [10.49, 10.19, 4.18], "O26": [0.03, 1.33, 9.42], "O27": [7.52, 8.66, 8.51], "O28": [3.18, 10.85, 3.2], "O29": [9.52, 5.05, 0.88], "O30": [9.71, 9.64, 9.77], "O31": [1.08, 7.31, 6.11], "O32": [3.54, 7.08, 9.63], "O33": [7.69, 10.77, 10.78], "O34": [8.66, 0.64, 7.5], "O35": [5.28, 4.23, 2.88], "O36": [8.04, 10.95, 4.48], "O37": [4.25, 8.09, 3.63], "O38": [9.62, 4.55, 9.16], "O39": [3.62, 9.01, 1.01], "O40": [9.45, 2.41, 0.06], "O41": [1.24, 5.3, 9.75], "O42": [9.86, 9.13, 6.68], "O43": [9.32, 5.28, 5.77], "O44": [4.66, 10.03, 5.07], "O45": [3.22, 2.28, 2.34], "O46": [9.79, 1.19, 2.27], "O47": [10.56, 1.17, 5.52], "O48": [6.85, 3.41, 5.56], "O49": [5.54, 9.14, 7.09], "O50": [0.85, 3.25, 1.36], "O51": [8.86, 7.26, 0.18], "O52": [2.43, 5.87, 3.78], "O53": [8.99, 2.66, 4.07], "O54": [9.31, 3.02, 7.04], "O55": [4.94, 0.8, 0.14], "O56": [1.74, 8.62, 3.27], "O57": [7.41, 7.53, 2.46], "O58": [2.77, 5.2, 1.28], "O59": [2.07, 10.51, 10.01], "O60": [8.18, 5.06, 3.06], "O61": [6.55, 6.13, 5.12], "O62": [6.73, 2.38, 9.48], "O63": [6.9, 5.35, 0.56], "O64": [1.14, 8.31, 8.6], "O65": [1.11, 2.54, 7.71], "O66": [3.78, 1.5, 5.49], "O67": [9.22, 7.45, 4.58], "O68": [6.28, -2.27, 10.36], "O69": [6.42, 0.61, 5.99], "O70": [7.17, 8.8, 5.33], "O71": [0.19, 4.42, 3.54], "O72": [3.35, 1.3, 7.99], "O73": [9.58, 9.36, 1.94], "O74": [1.88, 2.93, 4.71], "O75": [3.47, 9.21, 8.28], "O76": [1.38, 7.54, 0.54], "O77": [9.65, 6.64, 7.86], "O78": [4.77, 6.65, 1.66], "O79": [1.06, -0.05, 1.41], "O80": [2.39, 2.13, 10.19], "O81": [5.61, 6.62, 7.51], "O82": [6.43, 9.87, 2.97], "O83": [0.66, 10.96, 7.73], "O84": [7.36, 4.45, 8.02], "O85": [3.86, 4.81, 5.86], "O86": [3.2, 4.16, 8.53], "O87": [5.94, 11.2, 8.5], "O88": [2.13, 9.81, 5.86], "O89": [5.67, 1.46, 3.52], "Zr90": [3.04, 0.32, 0.98], "Zr91": [10.71, 3.5, 5.26], "Zr92": [9.77, 0.45, 11.0], "Zr93": [5.72, 4.83, 6.61], "Zr94": [4.5, 0.0, 6.83], "Zr95": [7.2, 2.18, 7.24], "Zr96": [2.76, 7.1, 2.16], "Zr97": [7.54, 9.91, 7.02], "Zr98": [5.23, 8.06, 8.8], "Zr99": [9.63, 3.32, 2.13], "Zr100": [2.14, 3.94, 2.8], "Zr101": [8.36, 9.04, 3.54], "Zr102": [10.45, 6.58, 9.86], "Zr103": [5.53, 8.5, 1.83], "Zr104": [5.37, 7.84, 5.46], "Zr105": [7.83, 4.01, 10.19], "Zr106": [4.36, 2.7, 9.4], "Zr107": [0.49, 3.38, 9.95], "Zr108": [6.79, 3.18, 3.46], "Zr109": [2.87, 3.12, 6.61], "As110": [6.4, 0.67, 9.99]}}, "gap_in_hse06_ev": 5.06, "gap_in_r2scan_ev": 3.94, "levels": [{"charges": "+2/+1", "above_valence_edge_in_hse06_ev": 2.73, "below_conduction_edge_in_hse06_ev": 2.33, "above_valence_edge_in_r2scan_ev": 1.84}, {"charges": "+1/0", "above_valence_edge_in_hse06_ev": 1.82, "below_conduction_edge_in_hse06_ev": 3.24, "above_valence_edge_in_r2scan_ev": 1.11}, {"charges": "0/−1", "above_valence_edge_in_hse06_ev": 3.89, "below_conduction_edge_in_hse06_ev": 1.17, "above_valence_edge_in_r2scan_ev": 3.07}, {"charges": "+2/0", "above_valence_edge_in_hse06_ev": 2.28, "below_conduction_edge_in_hse06_ev": 2.79, "above_valence_edge_in_r2scan_ev": 1.48}], "vertical_levels": [{"from_charge": "+1", "to_charge": "+2", "above_valence_edge_in_hse06_ev": 0.5, "below_conduction_edge_in_hse06_ev": 4.56}, {"from_charge": "+1", "to_charge": "0", "above_valence_edge_in_hse06_ev": 3.56, "below_conduction_edge_in_hse06_ev": 1.5}, {"from_charge": "0", "to_charge": "+1", "above_valence_edge_in_hse06_ev": -0.01, "below_conduction_edge_in_hse06_ev": 5.08, "notes_on_hse06": ["Here it lies within the valence band."]}, {"from_charge": "−1", "to_charge": "0", "above_valence_edge_in_hse06_ev": 2.32, "below_conduction_edge_in_hse06_ev": 2.74}], "u_by_charge_in_hse06_ev": {"+1": -0.91, "0": 2.06}, "states_in_hse06": [{"charge": "+2", "unpaired_electrons": 0, "lowest_of_the_charges_tried_at_fermi_levels": "below 2.28 eV", "formation_energy_in_r2scan_ev": 2.87, "correction_included_in_hse06_ev": 0.64, "bonds_of_the_added_As": "O at 1.66, O at 1.67, O at 1.69, O at 1.73 Å", "unpaired_electrons_tried_in_either_method": [0], "starts": {"HSE06": 1, "r²SCAN": 7}, "largest_force_ev_per_angstrom": 0.017, "relaxed_positions_of_atoms_that_moved_over_0.15_angstrom": {"Al18": [8.06, 8.8, 10.13], "O33": [7.56, 10.91, 10.91], "O55": [5.07, 0.91, 0.27], "O62": [6.75, 2.26, 9.4], "O69": [6.35, 0.59, 6.17], "O87": [5.77, 10.8, 8.82], "Zr95": [7.28, 2.3, 7.07]}}, {"charge": "+1", "unpaired_electrons": 1, "carriers": "on or beside the defect", "formation_energy_in_r2scan_ev": 4.71, "correction_included_in_hse06_ev": 0.2, "bonds_of_the_added_As": "O at 1.72, O at 1.81, O at 1.83, O at 1.85 Å", "atoms_with_most_spin": [{"atom": "As110", "spin": 0.38}, {"atom": "O33", "spin": 0.21, "from_the_added_atom_angstrom": 1.8, "bonds": "As at 1.83, Al at 1.93, Zr at 2.08 Å"}, {"atom": "O55", "spin": 0.21, "from_the_added_atom_angstrom": 1.8, "bonds": "As at 1.85, Zr at 2.12, Zr at 2.13 Å"}], "unpaired_electrons_tried_in_either_method": [1], "starts": {"HSE06": 1, "r²SCAN": 12}, "largest_force_ev_per_angstrom": 0.012, "relaxed_positions_of_atoms_that_moved_over_0.15_angstrom": {"O33": [7.83, 10.75, 10.57], "O55": [4.81, 1.07, 0.2], "O62": [6.73, 2.2, 9.47], "O68": [6.41, -2.37, 10.41], "O69": [6.37, 0.59, 6.19], "O87": [5.68, 10.83, 8.87], "Zr95": [7.27, 2.28, 7.14], "As110": [6.3, 0.59, 10.17]}}, {"charge": "0", "unpaired_electrons": 0, "carriers": "on or beside the defect", "lowest_of_the_charges_tried_at_fermi_levels": "above 2.28 eV and below 3.89 eV", "formation_energy_in_r2scan_ev": 5.82, "bonds_of_the_added_As": "O at 1.72, O at 1.78, O at 1.83, Zr at 2.74 Å", "other_minima": [{"uncorrected_energy_over_this_in_hse06_ev": 0.09, "unpaired_electrons": 0}], "unpaired_electrons_tried_in_either_method": [0, 2], "starts": {"HSE06": 2, "r²SCAN": 21}, "largest_force_ev_per_angstrom": 0.019, "relaxed_positions_of_atoms_that_moved_over_0.15_angstrom": {"O36": [7.99, 10.97, 4.67], "O55": [4.94, 1.07, 0.26], "O62": [6.71, 2.46, 9.27], "O68": [6.43, -2.61, 10.39], "O69": [6.33, 0.59, 6.33], "O87": [5.47, 10.53, 9.09], "Zr90": [2.92, 0.43, 1.03], "Zr94": [4.37, -0.09, 6.85], "Zr95": [7.26, 2.31, 7.22], "As110": [5.88, -0.16, 10.58]}}, {"charge": "−1", "unpaired_electrons": 1, "carriers": "on or beside the defect", "lowest_of_the_charges_tried_at_fermi_levels": "above 3.89 eV", "formation_energy_in_r2scan_ev": 8.89, "correction_included_in_hse06_ev": 0.0, "bonds_of_the_added_As": "O at 1.79, O at 1.91, O at 2.02, Zr at 2.88 Å", "atoms_with_most_spin": [{"atom": "As110", "spin": 0.54}], "unpaired_electrons_tried_in_either_method": [1], "starts": {"HSE06": 1, "r²SCAN": 20}, "largest_force_ev_per_angstrom": 0.016, "relaxed_positions_of_atoms_that_moved_over_0.15_angstrom": {"Al18": [8.13, 8.83, 10.13], "O30": [9.83, 9.47, 9.76], "O33": [7.85, 10.5, 10.74], "O36": [8.0, 10.94, 4.69], "O46": [9.64, 1.08, 2.28], "O55": [4.66, 1.12, 0.19], "O62": [6.68, 2.49, 9.28], "O68": [6.44, -2.64, 10.38], "O69": [6.34, 0.62, 6.3], "O80": [2.26, 2.19, 10.17], "O81": [5.53, 6.74, 7.45], "O87": [5.53, 10.59, 9.09], "Zr95": [7.24, 2.33, 7.23], "Zr98": [5.27, 8.22, 8.82], "As110": [6.03, 0.12, 10.59]}}]}